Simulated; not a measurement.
{"formula": "Zn2Mo3O8", "space_group": "P6_3mc", "property": "the gap in a hybrid whose exact exchange follows the crystal's screening at every distance", "method": {"name": "a range-separated dielectric-dependent hybrid, starting from the crystal as relaxed in r²SCAN+U (U = 2.7 eV on Mo)", "program": "dft", "run_in": "DD-RSH-CAM with spin–orbit coupling", "in_general": "DD-RSH-CAM (Chen et al., 2018, Phys. Rev. Materials 2, 073803) has full exact exchange at short range, and at long range a share 1/ε∞, by r²SCAN. Elements beyond Ni bring spin–orbit coupling, except beside some lanthanides. Zero-point motion is omitted. On 37 semiconductors without O or Cu, at measured cells, its mean error was 0.16 eV, and plain HSE06's 0.22. Many oxides' gaps are 0.5 to 1 eV too wide. The DFT code gives the permittivity, the screening and the levels. Our own scripts fit the range, and find the band edges, taking levels between the k-mesh's points from a like hybrid of shorter range.", "caveats": ["Where a band edge is made of d levels whose shell isn't full, DD-RSH-CAM's gap can be far too wide: by 1 to 3 eV in the monoxides from MnO to NiO (Liu et al., 2020, J. Phys.: Condens. Matter 32, 015502). In our tests it is 0.7 eV too wide in TiO₂, whose shell is empty, and in LiCoO₂, whose cobalt has no moment, it is 6.5 eV where HSE06 gives 4.2."]}, "notes": ["Where a band edge is made of d levels whose shell isn't full, DD-RSH-CAM's gap can be far too wide: by 1 to 3 eV in the monoxides from MnO to NiO (Liu et al., 2020, J. Phys.: Condens. Matter 32, 015502). In our tests it is 0.7 eV too wide in TiO₂, whose shell is empty, and in LiCoO₂, whose cobalt has no moment, it is 6.5 eV where HSE06 gives 4.2."], "caution": "Some of these results are doubtful; see the notes after them.", "values": {"band_gap_by_DD-RSH-CAM_in_eV": 3.41, "excess_of_the_least_direct_gap_over_the_band_gap_by_DD-RSH-CAM_in_eV": 0, "electronic_permittivity_by_r²SCAN": 6.21, "inverse_range_of_the_screening_in_Å⁻¹": 1.45}, "structure": {"cell": {"a": 5.773, "c": 9.91}, "sites": [["Zn", "2b", "1/3", "2/3", 0], ["Zn", "2b", "1/3", "2/3", 0.4318], ["Mo", "6c", 0.1454, 0.8546, 0.6982], ["O", "2a", 0, 0, 0.0554], ["O", "2b", "1/3", "2/3", 0.8039], ["O", "6c", 0.1669, 0.8331, 0.3146], ["O", "6c", 0.4882, 0.5118, 0.5831]], "relaxed_in": "r²SCAN+U (U = 2.7 eV on Mo)", "starting_structure": "a measured one from the Crystallography Open Database"}, "notes_on_the_results": {"notes": ["The DFT code calculated the crystal as relaxed in r²SCAN+U, with no atom moved, and made its orbitals self-consistent in the dielectric-dependent hybrid DD-RSH-CAM. Here its share of exact exchange falls from 100% at short range to 16.1% at long range, and the rest is PBE's. The share is half way down when two electrons are 0.33 Å apart.", "The share at long range is the inverse of the electronic permittivity, which by perturbation theory in r²SCAN is 6.21, the mean of the principal values 4.51, 7.06 and 7.06. One share is a rough description of screening that differs so much by direction.", "The inverse range, μ = 1.45 Å⁻¹, is fitted to the screening, as calculated at 1158 wavevectors in the random-phase approximation on r²SCAN's bands.", "Band gap in DD-RSH-CAM, with spin–orbit coupling: 3.41 eV, direct, at M. Without the coupling the band gap is 3.42 eV.", "r²SCAN's own gap on this structure, without the coupling, is 1.92 eV."]}, "run_times": {"this_calculation": ["r²SCAN single point, 2 runs (26 atoms): 19 s (48 k-points) and 20 s (196 k-points) on 4 vCPUs.", "r²SCAN single point with band energies (26 atoms, 48 k-points, bands at 50 k-points): 18 s on 16 vCPUs (AMD EPYC).", "r²SCAN single point with band energies (26 atoms, 48 k-points, bands at 24 k-points): 24 s on 4 vCPUs (AMD EPYC).", "r²SCAN DFPT permittivity and Born charges with their ground state (26 atoms, 75 k-points, further k-points of its own for the field's response): 26 s on 16 vCPUs (Intel Xeon).", "RPA@r²SCAN dielectric matrix at one q-point with its ground state (26 atoms, 4 k-points, 1,193 empty bands, 150 eV screening cutoff): 33 s on 16 vCPUs (Intel Xeon).", "DD-RSH-CAM single point (26 atoms, 48 k-points): 71 s on 16 vCPUs (Intel Xeon).", "DD-RSH-CAM's screened stand-in single point with band energies (26 atoms, 48 k-points, bands at 5 k-points): 2.8 min on 16 vCPUs (Intel Xeon).", "r²SCAN+SOC single point with band energies (26 atoms, 32 k-points, with a search for the band edges over many further k-points): 63 s on 16 vCPUs (Intel Xeon).", "DD-RSH-CAM+SOC single point (26 atoms, 48 k-points): 5.0 min on 32 vCPUs (AMD EPYC).", "DD-RSH-CAM's screened stand-in+SOC single point with band energies (26 atoms, 48 k-points, bands at 2 k-points): 9.2 min on 16 vCPUs (AMD EPYC).", "Together these used 6.9 vCPU-hours."]}}